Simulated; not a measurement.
{"defect": "Ga in place of Hf", "place": "1.2 Å into the amorphous HfO₂ from interface 2, amorphous InGaZn₄O₇ over amorphous HfO₂", "stack": "amorphous HfO₂ on amorphous InGaZn₄O₇", "series": ["Ga on the Hf site of amorphous HfO₂ in a stack of amorphous HfO₂ on amorphous InGaZn₄O₇, by its depth at interface 2, amorphous InGaZn₄O₇ over amorphous HfO₂"], "model": "The clean cell has 263 atoms and is 11.0 × 11.0 Å in the plane. It repeats 14 Å of amorphous InGaZn₄O₇ and 12 Å of amorphous HfO₂, with no vacuum. The periodic stack has 14 Å of amorphous InGaZn₄O₇ and 12 Å of amorphous HfO₂, with two abrupt interfaces and no hydrogen. Both glasses were melted and quenched together, with walls to keep their cations from mixing, on the learned potential NEP89, and then annealed on the learned potential PET-MAD, while a restraint kept the layers from polarising along the normal. This one was chosen from 10 that r²SCAN relaxed, by their energies, gaps, built-in fields and odd coordinations. r²SCAN aged it by keeping whichever of 560 local disturbances lowered it, and relaxed its atoms and its period at a fixed area. It is one model of many possible local structures.", "method": "Plane-wave PAW DFT in our DFT code, with waves that fade out about a cutoff of 510 eV and end at 561, the one k-point (¼, ¼, ¼) and 0.01 eV of Gaussian smearing. The meta-GGA r²SCAN and the screened hybrid HSE06 each relaxed all the atoms, at a fixed lattice. The learned potential PET-MAD, which knows no charge, relaxed 44 starts near this site and proposed 13 forms. Rough neutral single points, and then the relaxed states' orbitals, suggested which charges could be stable with the Fermi level between about -0.2 and 4.1 eV on HSE06's scale below. No charge past ±4 was tried, nor past ±2 in a cell that differs from the clean one only by an O atom or an added H. r²SCAN relaxed the likeliest forms, and some that were built by rule, with the charge +1, 0 or −1. In each charge that it held, it also relaxed any new form among the lowest two that another learned potential found from those forms and 32 or more distortions. That search had two rounds, whose starts and forms are counted together, repeats included. The second had more and other distortions, and handed up to twice as many forms to r²SCAN. HSE06 relaxed the lowest of them and further starts, with the charge +1, 0 or −1. Each charge's lowest state was then solved again, in every functional, with a free spin and a search for lower electronic states. A charge counts only if it stays at the defect. Its periodic images are removed by this study's own solution of Komsa and Pasquarello's model, with a Gaussian charge and a fitted dipole between layers of calculated permittivity, lined up at the far atoms. As a check, HSE06 relaxed each state again in a cell of twice the area, without that search. A layer's band edges are calculated apart, in the same functional on a k-mesh, and lined up by the potential at its inner atoms. They are the bulk material's, and lack a thin layer's confinement, though a monolayer's are those of the lone sheet. A crystal's have r²SCAN's shift from spin–orbit coupling, which nothing else has, and a glass's lie in the tails of its bands. No energy has vibrations or temperature.", "known_errors": "Against 10 measured levels of dangling bonds at Si and SiC under SiO₂, HSE06 was 0.58 eV off on average (28% of the gap). That failed our check, as it did no better between like cases than predicting no change. On Si its +1/0 levels were on average 0.31 eV too low (28%), and its 0/−1 levels 0.13 eV too high (12%). On SiC those of a C adatom over a second-layer C, which may not be the measured centre, were 2.01 eV too high (62%). Against 46 measured levels of main-group defects in bulk crystals, placed in the middle of such stacks' channels, HSE06 gave a value for 43, and was 0.13 eV off on average (7% of the gap). That missed our marks, but beat predicting no change between like cases. Against 24 measured levels of transition metals placed likewise, HSE06 was 0.18 eV off on average (13% of the gap). That passed our check. Against 9 measured levels in insulators, which are less surely assigned, HSE06 gave a value for 7, and was 0.54 eV off on average (8% of the insulator's calculated gap), mostly too low. That missed our marks, but beat predicting no change between like cases. Against 36 measured valence offsets at insulators, HSE06 was 0.73 eV off on average (36% of their size), mostly too low. That missed our marks, but beat predicting no change between like cases. HSE06's isotropic hyperfine couplings were a median of 22% from 9 measured ones. That missed our marks, but beat predicting no change between like cases. A 4×4 k-mesh moved r²SCAN's formation energies of seven defects by up to 0.03 eV (about 1%) in a stack on Si that is 12 Å wide, and a Si vacancy's by 0.18 eV (about 5%) in one of 11 Å. The search for forms had one round unless the method says two, and it can miss a lower one, above all in a glass. After one round, a harder search put some charge over 0.1 eV lower in r²SCAN in 18 of 70 random defects, by 0.55 eV on average (19% of those formation energies) and up to 1.3. After two, a third round did so in 8 of 50 others, by 0.47 eV on average (23% of those formation energies) and up to 1.0. A state with fewer than two unpaired electrons had our DFT code's light search for lower electronic states, and its standard one lowered none of 180 such states. In 139 defects, VASP's r²SCAN levels on the same structures differed by 0.02 eV on average (0.8% of the first layer's HSE06 gap).", "notes": ["In HSE06's charge +1 the stack's own anions have bonded to each other (O188–O197), which takes two holes. A level that makes such a bond may be the stack's own, and the search reaches it beside only some defects.", "A cell of twice the area moves HSE06's energy of charge −1 by +0.18 eV, so the values aren't converged to better than that.", "The defect may have further levels in its own layer's wider gap, since a charge whose orbital lies in the bands of amorphous InGaZn₄O₇ can't be kept on it here."], "conventions": "Edges, levels and orbitals count from each functional's own valence edge of amorphous InGaZn₄O₇, where that layer comes nearest to the defect. A formation energy has the Fermi level there, and exchanges atoms with α-Ga and hcp Hf. A solid element has its r²SCAN structure, a dense k-mesh, and no spin unless it's Cr, Mn, Fe, Co or Ni. A hybrid's energy for a metal is a doubtful zero, as the program often warned there of an unstable state, and its search lowered Co and Ni by 0.1 to 0.3 eV an atom. Atoms keep their numbers in the clean stack. The near atoms' places count from the defect's centre, with z across the layers. Each is at its periodic image nearest that, so a bond may cross the cell's edge. An IAO charge is an atom's charge in our DFT code's intrinsic atomic orbitals. A distortion includes any shift of whole layers against each other, which so small a cell can exaggerate.", "the_site_in_the_clean_stack_in_HSE06": {"atoms": [{"atom": "Hf180", "bonds_angstrom": ["O 1.963", "O 1.995", "O 2.108", "O 2.134", "O 2.160", "O 2.167"], "iao_charge": 1.44}]}, "band_edges_eV": {"HSE06": {"amorphous InGaZn₄O₇": {"valence": 0.0, "conduction": 2.47}, "amorphous HfO₂": {"valence": 0.02, "conduction": 5.57}}, "HISS": {"amorphous InGaZn₄O₇": {"valence": 0.0, "conduction": 3.4}, "amorphous HfO₂": {"valence": -0.01, "conduction": 6.34}}, "TASK": {"amorphous InGaZn₄O₇": {"valence": 0.0, "conduction": 2.25}, "amorphous HfO₂": {"valence": -0.17, "conduction": 5.15}}, "r²SCAN": {"amorphous InGaZn₄O₇": {"valence": 0.0, "conduction": 1.32}, "amorphous HfO₂": {"valence": -0.1, "conduction": 4.34}}}, "lowest held charges as the Fermi level rises through the gap of amorphous InGaZn₄O₇": {"HSE06": ["+1", "−1"], "HISS": ["+1", "−1"], "TASK": ["+1", "−1"]}, "charge_transition_levels": [{"charges": "+1/0", "eV": {"HSE06": 1.54, "HISS": 1.88, "TASK": 0.55}, "against amorphous InGaZn₄O₇": {"in the gap": ["HSE06", "HISS", "TASK"]}, "in_HSE06": {"both_charges_can_be_the_lowest": false, "note": "The two charges differ in their bonds, so the distortion and any relaxation energy include that rebonding, which may have a barrier.", "from the edges of amorphous InGaZn₄O₇, eV": {"over_valence": 1.54, "under_conduction": 0.93}, "from the edges of amorphous HfO₂, eV": {"over_valence": 1.52, "under_conduction": 4.03}, "eV in a cell of twice the area": 1.59}}, {"charges": "+1/−1", "eV": {"HSE06": 1.27, "HISS": 1.65, "TASK": 0.4}, "against amorphous InGaZn₄O₇": {"in the gap": ["HSE06", "HISS", "TASK"]}, "in_HSE06": {"both_charges_can_be_the_lowest": true, "mass_weighted_distortion_angstrom_root_u": 16.5, "note": "The two charges differ in their bonds, so the distortion and any relaxation energy include that rebonding, which may have a barrier.", "from the edges of amorphous InGaZn₄O₇, eV": {"over_valence": 1.27, "under_conduction": 1.2}, "from the edges of amorphous HfO₂, eV": {"over_valence": 1.26, "under_conduction": 4.3}, "eV in a cell of twice the area": 1.39}}, {"charges": "0/−1", "eV": {"HSE06": 1.01, "HISS": 1.42, "TASK": 0.26, "r²SCAN": 0.28}, "against amorphous InGaZn₄O₇": {"in the gap": ["HSE06", "HISS", "TASK", "r²SCAN"]}, "in_HSE06": {"both_charges_can_be_the_lowest": false, "mass_weighted_distortion_angstrom_root_u": 10.5, "note": "The two charges differ in their bonds, so the distortion and any relaxation energy include that rebonding, which may have a barrier.", "from the edges of amorphous InGaZn₄O₇, eV": {"over_valence": 1.01, "under_conduction": 1.46}, "from the edges of amorphous HfO₂, eV": {"over_valence": 1.0, "under_conduction": 4.56}, "at the fixed atoms of charge 0": {"vertical_level_eV": 2.61, "relaxation_energy_eV": 1.6}, "eV in a cell of twice the area": 1.18}}], "U = E(q+1) + E(q−1) − 2E(q), in eV, by q": {"0": {"HSE06": -0.53, "HISS": -0.45, "TASK": -0.3}}, "charge_states": [{"charge": "+1", "formation_energy_eV": {"HSE06": 5.17, "HISS": 5.18}, "in_HSE06": {"net_spin_moment_mu_B": 0, "atoms": [{"atom": "Ga264", "bonds_angstrom": {"O141": 1.842, "O253": 1.953, "O259": 1.958, "O88": 1.989, "O188": 2.135}, "iao_charge": 0.99}, {"atom": "In18", "bonds_angstrom": {"O126": 2.045, "O263": 2.078, "O257": 2.112, "O252": 2.149}, "bond_angles_degrees": [88.4, 90.2, 92.6, 115.7, 127.4, 144.7], "iao_charge": 1.08, "iao_charge_in_the_clean_stack": 1.07}, {"atom": "O197", "bonds_angstrom": {"O188": 1.461, "Zn58": 2.09, "Zn51": 2.188, "Hf148": 2.329}, "bond_angles_degrees": [64.3, 92.8, 105.6, 106.5, 127.0, 145.2], "iao_charge": -0.64, "iao_charge_in_the_clean_stack": -1.1}, {"atom": "Zn42", "bonds_angstrom": {"O198": 1.89, "O259": 1.955, "O193": 2.051}, "bond_angles_degrees": [87.9, 128.6, 143.5], "iao_charge": 1.47, "iao_charge_in_the_clean_stack": 1.48}, {"atom": "O188", "bonds_angstrom": {"O197": 1.461, "Ga264": 2.135, "Hf148": 2.146}, "bond_angles_degrees": [77.9, 121.6, 126.8], "iao_charge": -0.48, "iao_charge_in_the_clean_stack": -0.91}], "new_bonds_angstrom": {"Zn51–O93": 2.19, "O88–Ga264": 1.99, "O141–Ga264": 1.84, "Hf179–O198": 2.66, "O188–O197": 1.46, "O188–Ga264": 2.13, "O253–Ga264": 1.95, "O259–Ga264": 1.96}, "broken_bonds_angstrom": {"In18–O197": 2.8, "Zn42–O188": 2.34}, "largest_move_of_a_host_atom_angstrom": {"within 5 Å": 0.84, "beyond": 0.25}, "included_correction_for_periodic_images_eV": 0.0, "near_atoms_angstrom": {"Ga264": [-0.04, 0.09, 0.17], "O141": [1.6, -0.71, -0.07], "O88": [-1.41, -1.19, -0.5], "O253": [-1.37, 1.5, -0.08], "O259": [-0.92, -0.41, 1.85], "O119": [-0.32, 0.21, -2.13], "O188": [0.83, 1.63, 1.36], "Hf152": [-2.26, 0.72, -1.82], "Zn42": [-1.14, 1.38, 2.61], "Hf171": [-0.79, -2.13, -2.23], "Hf155": [-2.8, -1.27, 1.02], "O214": [2.33, 2.06, -0.96], "Zn57": [1.95, -2.5, 0.81], "O197": [2.17, 1.63, 1.95], "Zn61": [0.46, -0.95, 3.18], "Hf160": [3.18, 0.13, -1.25], "O227": [1.88, -1.09, -2.67], "O90": [2.19, -1.51, 2.54], "Hf148": [1.71, 3.38, 0.48], "Zn58": [3.39, -0.03, 2.31], "O193": [0.2, 0.83, 4.07], "O198": [-2.01, 3.04, 2.37], "Zn51": [1.43, 2.26, 3.91], "O263": [3.49, 4.29, 0.89], "In18": [3.94, 3.62, 2.81], "O257": [-5.36, 2.57, 2.14], "O252": [3.11, 2.97, 4.68], "O126": [3.86, -5.46, 3.5]}}, "change of HSE06's formation energy in a cell of twice the area, eV": -0.04}, {"charge": "0", "formation_energy_eV": {"HSE06": 6.71, "HISS": 7.06, "r²SCAN": 6.68}, "in_HSE06": {"net_spin_moment_mu_B": 1, "atoms": [{"atom": "Ga264", "bonds_angstrom": {"O141": 1.85, "O188": 1.954, "O88": 1.976, "O259": 2.007, "O119": 2.01, "O253": 2.213}, "iao_charge": 0.99}, {"atom": "O188", "bonds_angstrom": {"Ga264": 1.954, "Zn42": 2.122, "Hf148": 2.15}, "bond_angles_degrees": [91.7, 131.6, 133.8], "iao_charge": -0.56, "iao_charge_in_the_clean_stack": -0.91}], "new_bonds_angstrom": {"O88–Ga264": 1.98, "O119–Ga264": 2.01, "O141–Ga264": 1.85, "Hf179–O198": 2.62, "O188–Ga264": 1.95, "O253–Ga264": 2.21, "O259–Ga264": 2.01}, "largest_move_of_a_host_atom_angstrom": {"within 5 Å": 0.36, "beyond": 0.25}, "hirshfeld_spins": {"O188": 0.73}, "hyperfine_couplings_MHz": [{"atom": "O188", "isotope": "O-17", "isotropic": -51.4, "principal_values": [-298.2, 71.0, 73.1]}, {"atom": "Ga264", "isotope": "Ga-69", "isotropic": -71.3, "principal_values": [-73.5, -70.7, -69.7]}, {"atom": "O253", "isotope": "O-17", "isotropic": -32.4, "principal_values": [-70.1, -13.6, -13.4]}, {"atom": "O197", "isotope": "O-17", "isotropic": -28.8, "principal_values": [-63.7, -11.5, -11.3]}], "localised_orbitals": [{"eV": 2.28, "spin": "down", "filling": 0.0, "share_on_the_near_atoms": 0.81, "largest_shares": {"O188": 0.67}}], "included_correction_for_periodic_images_eV": 0.0, "near_atoms_angstrom": {"Ga264": [0.0, 0.0, 0.0], "O141": [1.68, -0.77, -0.08], "O188": [0.5, 1.61, 0.99], "O88": [-1.41, -1.24, -0.61], "O259": [-0.88, -0.51, 1.73], "O119": [-0.23, 0.43, -1.95], "O253": [-1.69, 1.43, 0.01], "Zn42": [-1.14, 1.38, 2.32], "Hf152": [-2.25, 0.72, -1.85], "Hf155": [-2.77, -1.27, 0.98], "Zn61": [0.48, -0.96, 3.07], "O214": [2.41, 2.05, -0.94], "Zn57": [1.99, -2.51, 0.85], "Hf171": [-0.94, -2.34, -2.25], "O227": [1.86, -1.08, -2.68], "Hf160": [3.21, 0.13, -1.24], "O90": [2.26, -1.43, 2.53], "Hf148": [1.74, 3.3, 0.54]}}, "change of HSE06's formation energy in a cell of twice the area, eV": 0.01}, {"charge": "−1", "formation_energy_eV": {"HSE06": 7.72, "HISS": 8.48, "r²SCAN": 6.97}, "in_HSE06": {"net_spin_moment_mu_B": 0, "atoms": [{"atom": "Ga264", "bonds_angstrom": {"O188": 1.85, "O141": 1.855, "O119": 1.99, "O88": 2.016, "O259": 2.02}, "iao_charge": 0.98}, {"atom": "O70", "bonds_angstrom": {"Hf177": 2.037, "Hf151": 2.16, "Hf157": 2.307}, "bond_angles_degrees": [103.0, 103.2, 140.9], "iao_charge": -0.82, "iao_charge_in_the_clean_stack": -0.83}, {"atom": "Hf153", "bonds_angstrom": {"O115": 2.028, "O69": 2.031, "O194": 2.062, "O184": 2.096, "O200": 2.176, "O224": 2.309, "O94": 2.508}, "iao_charge": 1.52, "iao_charge_in_the_clean_stack": 1.52}, {"atom": "O119", "bonds_angstrom": {"Ga264": 1.99, "Hf152": 2.02, "Hf165": 2.039}, "bond_angles_degrees": [97.5, 121.4, 136.8], "iao_charge": -0.75, "iao_charge_in_the_clean_stack": -0.77}, {"atom": "Hf171", "bonds_angstrom": {"O94": 1.926, "O75": 2.03, "O88": 2.043, "O248": 2.115, "O247": 2.128, "O202": 2.794}, "iao_charge": 1.53, "iao_charge_in_the_clean_stack": 1.5}, {"atom": "Hf144", "bonds_angstrom": {"O187": 2.024, "O69": 2.078, "O186": 2.149, "O206": 2.156, "O212": 2.211, "O133": 2.322, "O247": 2.33}, "iao_charge": 1.56, "iao_charge_in_the_clean_stack": 1.59}, {"atom": "O200", "bonds_angstrom": {"Hf172": 2.056, "Hf159": 2.081, "Hf153": 2.176}, "bond_angles_degrees": [102.5, 109.7, 147.3], "iao_charge": -0.77, "iao_charge_in_the_clean_stack": -0.79}], "new_bonds_angstrom": {"O88–Ga264": 2.02, "O94–Hf153": 2.51, "O119–Ga264": 1.99, "O133–Hf144": 2.32, "O141–Ga264": 1.86, "Hf179–O198": 2.61, "O188–Ga264": 1.85, "O259–Ga264": 2.02}, "broken_bonds_angstrom": {"O70–Hf153": 2.92, "O119–Hf171": 3.23, "Hf144–O200": 3.19}, "largest_move_of_a_host_atom_angstrom": {"within 5 Å": 0.48, "beyond": 0.54}, "included_correction_for_periodic_images_eV": 0.03, "near_atoms_angstrom": {"Ga264": [0.07, -0.01, -0.02], "O188": [0.49, 1.54, 0.89], "O141": [1.7, -0.87, -0.13], "O259": [-0.89, -0.56, 1.68], "O88": [-1.42, -1.2, -0.69], "O119": [-0.2, 0.59, -1.9], "O253": [-2.03, 1.39, 0.05], "Zn42": [-1.05, 1.42, 2.13], "Hf152": [-2.22, 0.69, -1.85], "Zn61": [0.48, -0.91, 3.02], "Hf155": [-2.78, -1.27, 0.93], "Zn57": [1.96, -2.56, 0.9], "O214": [2.46, 2.06, -0.95], "Hf160": [3.16, 0.15, -1.22], "O227": [1.77, -1.06, -2.73], "Hf171": [-1.17, -2.47, -2.27], "O90": [2.27, -1.42, 2.53], "Hf165": [0.82, 0.46, -3.66], "O186": [-3.88, -0.27, -0.79], "O248": [0.61, -3.5, -1.78], "O247": [-2.58, -1.09, -3.06], "O202": [-1.55, -3.92, 0.09], "Hf177": [2.53, -2.88, -2.35], "O75": [-0.43, -2.13, -4.13], "O206": [4.26, -1.47, -1.84], "O212": [-3.82, 1.05, -3.25], "O94": [-2.43, -3.89, -2.6], "O133": [5.15, 1.07, -1.7], "Hf144": [-4.85, -0.8, -2.64], "Hf159": [-1.99, -1.33, -5.32], "O69": [-4.69, -2.84, -2.29], "O70": [3.76, -4.47, -2.69], "O200": [-3.66, -2.54, -5.03], "Hf151": [3.81, -5.48, -0.78], "O187": [5.23, -0.57, -4.43], "O224": [-4.06, 5.14, -2.43], "Hf153": [-4.58, -4.13, -3.86], "O115": [4.92, -3.28, -4.94], "O194": [-3.1, -5.1, -4.91], "Hf157": [3.45, -4.89, -4.93], "Hf172": [-5.21, -1.88, -6.2], "O184": [5.24, 5.25, -4.49]}}, "change of HSE06's formation energy in a cell of twice the area, eV": 0.18, "higher_forms_without_the_electronic_search": {"r²SCAN": [{"eV_higher": 0.08, "net_spin_moment_mu_B": 0, "new_bonds_angstrom": {"O88–Ga264": 2.01, "O119–Ga264": 2.0, "O141–Ga264": 1.85, "Hf179–O198": 2.58, "Hf183–O253": 2.82, "O188–Ga264": 1.85, "O259–Ga264": 2.03}, "broken_bonds_angstrom": {"Ga3–O67": 2.9, "O119–Hf171": 3.18}}]}}], "to_add_to_HSE06's_formation_energies_eV": {"with Hf from amorphous HfO₂ that is in equilibrium with the element O": -10.39}, "agreement_of_the_functionals": {"formation_energies_of_one_sign": "3 of 3"}, "run_times": ["r²SCAN relaxation in our DFT code, 13 runs (263 atoms): 108 to 1,893 s each on 16 vCPUs (AMD EPYC, Intel Xeon, Intel Xeon 6975P-C).", "search of the defect's forms with the learned potential PET-MAD, 2 runs (263 atoms): 223 to 251 s each on 16 vCPUs (Intel Xeon).", "r²SCAN single point with a search for lower states in our DFT code, 3 runs (263 atoms): 173 to 389 s each on 32 vCPUs (AMD EPYC, Intel Xeon).", "r²SCAN rough single points on the proposed forms in our DFT code, 4 runs (263 atoms): 219 to 1,016 s each on 16 vCPUs (Intel Xeon, Intel Xeon 6975P-C).", "relaxations with a learned potential, and not DFT, 4 runs (263 atoms): 8 to 20 s each on one shared H100.", "HSE06 relaxation in our DFT code, 2 runs (263 to 526 atoms): 42 to 44 s each on one H200.", "HSE06 single point with a search for lower states in our DFT code, 5 runs (263 atoms): 1,211 to 2,211 s each on 32 vCPUs (AMD EPYC, Intel Xeon).", "HSE06 relaxation in our DFT code, 3 runs (263 atoms): 651 to 1,211 s each on 32 vCPUs (AMD EPYC, AMD EPYC 9755).", "HISS single point with a search for lower states in our DFT code, 4 runs (263 atoms): 1,617 to 3,809 s each on 32 vCPUs (AMD EPYC, Intel Xeon).", "TASK single point with a search for lower states in our DFT code, 4 runs (263 atoms): 174 to 326 s each on 32 vCPUs (AMD EPYC).", "HSE06 relaxation in our DFT code, 3 runs (526 atoms): 84 to 209 s each on one H100."]}